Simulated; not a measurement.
{"property": "capture of carriers at a defect's level", "host": "β-Ga₂O₃", "formula": "Ga2O3", "space_group": "C2/m", "defect": "a vacancy of Ga next to a vacancy of O", "symbol": "v_Ga–v_O", "level": "(+2/+1)", "lies_on": "site 1 of Ga's 2 kinds (4 O at a mean 1.84 Å in the crystal) and site 1 of O's 3 kinds (3 Ga at a mean 1.91 Å in the crystal)", "method": "Every value is calculated by DFT, and not measured, in our plane-wave PAW DFT code. Each is under its method's name: the screened hybrid HSE06; DD-r²SCAN, which is r²SCAN with a share of 1/ε∞ = 0.265 of unscreened exact exchange; the middle-range hybrid HISS; or plain r²SCAN, whose gap is too narrow. The cell has 170 sites, on r²SCAN's lattice, with one mean-value k-point and smooth cutoffs centred on 510 eV (HSE06 and HISS) and 540 eV (DD-r²SCAN and r²SCAN). Each charge's start came from a search of many sites, shapes and spins in r²SCAN and HSE06, on an earlier build. HSE06 relaxed those starts. To find two states that a downhill path joins, one charge's structure is then given the other charge and relaxed. Each method relaxed both states at those spins, and followed each along the line through the minima, with closed shells kept unpolarised. Lower electronic states were searched for at both minima's structures, and not at the other points. The points take a looser SCF tolerance than the default, which moved a test's energy by under 0.2 meV. Where the carrier leaves its orbital on the defect, the difference of the two curves is extended as a straight line. Levels have Kumagai and Oba's correction (Phys. Rev. B 89, 195205), and count from that method's own band edges. The ions beyond the cell are added, as a second vibration that a point charge displaces, to the relaxation energies, Huang–Rhys factors, light, barriers and cross-sections. Cross-sections follow Alkauskas, Yan and Van de Walle (Phys. Rev. B 90, 075202), on each method's anharmonic curves. All take HSE06's electron–phonon coupling with the bands within 26 meV of the edge, uncorrected for the cell's charge, and a point charge's Sommerfeld factor at HSE06's harmonic mean mass. That analysis is by our own code. There is no spin–orbit coupling, dispersion term, vibrational entropy or narrowing of the gap by vibrations.", "lab_check": {"result": "This kind missed most of the marks that were set before it was compared with measurements. Only its levels passed. The figures are HSE06's, mostly for Si, Ge and GaN, and no gate oxide or silicon nitride was checked.", "levels": "Passed in HSE06 and DD-r²SCAN, and missed in the other two. 55 of 57 were found, and missed by 0.13 eV on average (10% of the gap), and by up to 0.67. DD-r²SCAN's missed by 0.13, HISS's by 0.18 and r²SCAN's by 0.28. Differences within a host missed by 0.14 eV, which is 90% of their mean size, though those over 0.2 eV had the right sign in 93% of pairs. The only three in oxides (Ga₂O₃ and ZnO) were all about 0.4 eV too shallow (34 to 71% of their depth). HSE06's gaps of GaN and AlN are 8% too narrow, and the other hybrids' 5 to 16% too wide. Oxides' gaps may be further off.", "relaxation_energies": "Missed. 20 were too large by 0.17 eV on average (53% of the measured mean), as an offset and not a factor, and the other hybrids' were larger still. In GaN about 0.07 eV of that comes from how the measured ones are defined. Changes within a host were good to 28%, and those over 0.1 eV had the right sign in 96% of pairs. Ten phonon energies were 37% too low, largely as they leave out the ions beyond the cell.", "light": "Missed. All 16 energies were too low, by 0.45 eV on average (17%; DD-r²SCAN's missed by 12% and HISS's by 11%) and by up to 1.3 in ZnO, though changes over 0.2 eV within a host all had the right sign. Ten widths in GaN were within 11% on average, but their order was unreliable.", "cross_sections": "Missed badly. 30 of 44 got a value. The 16 that release under three times their relaxation energy were off by a median factor of 10, and by up to 10⁵. The other 14 were off by a median factor of about 6,000, and by up to 10¹⁰ or more, nearly all too low, as were all 7 at attractive centres.", "barriers": "Missed. The cross-sections' own had a value for only 11, which missed by 0.02 eV on average, or as much as their size. Of the 16 classical barriers on the curves, 8 were under 0.1 eV, and the rest were 0.12 to 2.3 eV. So a high barrier or a small cross-section here doesn't show that the real capture is slow."}, "known_error": "A random sample, of 69 levels of 25 defects, was repeated in HSE06 in a cell about twice as large, at one k-point. In gaps over 2 eV the levels moved by 0.3% of the gap on average, the relaxation energies by 1.5% of their mean and the barriers by 5% of theirs. In narrower gaps those were 1.3%, 7% and 27%, the last mostly in a few cases. Cross-sections typically moved under twofold, but at worst by over 10⁵ (in Ge). By the later, fuller set of those repeats, about one in nine distances between the minima, and one in seven Huang–Rhys factors, moved by 10% or more. Searching 26 crossings in all coordinates changed their barriers by about 20% of their mean, and lowered 5 by over 0.1 eV. In a small cell, VASP's HSE06 repeated 172 sums of the two relaxation energies to 0.3% of their mean in the wider gaps, and to 0.5% in the narrower. In one more it ended in another electronic state, and was 55% higher. A barrier that rests on an extended curve is rough. Searching 61 defects again, with three times the random moves, found a lower state at 7 of their 183 stable charges (4%).", "definitions": "Q is the mass-weighted distance along the straight line from the higher charge's minimum (x = 0) to the lower's (x = 1). A charge's relaxation energy is its energy at the other's structure above its own minimum. Its phonon energy is from the cell's curvature along Q about that minimum, and its Huang–Rhys factor counts the phonons in its relaxation. A barrier on the curves is the least classical energy at which the two states meet, with the carrier at its band's edge. Tunnelling or a crossing off the line can make a real activation energy far lower, and a repulsive centre's field adds to it. Marcus's is (released − λ)²/4λ, for the mean relaxation energy λ, where the two are within twofold. A capture is inverted if it releases more than the final charge's relaxation energy. Light's energies are vertical ones, between the level and that band's edge. They're given where they lie in the gap and both charges keep the carrier on the defect, and don't show that it glows. A width is at half height, for a Gaussian. It takes one vibration along the line for all those in the cell, and so is narrower than they would give wherever soft and stiff ones both take part. A cross-section is for direct capture by many phonons alone, into one final structure, and is the coefficient over √(3kT/m), with the density-of-states mass. It leaves out capture through excited or hydrogen-like states, other vibrations, Auger capture and light, so a real one can be far larger. The carrier is taken to be in its band, though many oxides trap holes by themselves. A host's atom between the sites, with an empty site beside it, has sometimes just swung aside by about 1 Å, with its bonds whole. A small v is a vacancy.", "notes_with_values_in_HSE06_unless_they_name_another_method": ["In this host HSE06 traps a hole with no defect, about 0.24 eV from its band's edge. So a defect binds one only by as much as its level is deeper than that.", "Some of these results are doubtful; see the notes after them."], "band_gap_eV": {"HSE06": 4.21, "DD-r²SCAN": 5.54, "HISS": 5.39, "r²SCAN": 3.02}, "level_above_valence_band_eV": {"HSE06": 0.2, "DD-r²SCAN": 1.0, "HISS": 0.87, "r²SCAN": -0.35}, "distance_between_the_minima_u½Å": {"HSE06": 3.25, "DD-r²SCAN": 3.39, "HISS": 3.46, "r²SCAN": 2.25}, "longest_move_of_an_atom_Å": {"HSE06": 0.21, "DD-r²SCAN": 0.22, "HISS": 0.22, "r²SCAN": 0.18}, "part_of_each_relaxation_energy_from_ions_beyond_the_cell_eV": 0.3, "states": [{"charge": 2, "net_spin_μB": 1, "structure_in_HSE06": "One Ga lies between the sites, with 6 O at 1.87 to 2.17 Å. A 4-fold site of Ga is empty, 1.64 Å from the Ga. A 3-fold site of O is empty, 3.46 Å from the Ga. A 4-fold site of Ga is empty, 1.99 Å from the Ga.", "relaxation_is_a_rough_one_from_an_extended_curve_in": "HSE06, HISS and r²SCAN", "relaxation_energy_eV": {"HSE06": 1.16, "DD-r²SCAN": 1.2, "HISS": 1.5, "r²SCAN": 0.54}, "phonon_energy_meV": {"HSE06": 27, "DD-r²SCAN": 29, "HISS": 30, "r²SCAN": 23}, "Huang_Rhys_factor": {"HSE06": 36.0, "DD-r²SCAN": 35.0, "HISS": 44.0, "r²SCAN": 14.0}}, {"charge": 1, "net_spin_μB": 2, "structure_in_HSE06": "One Ga lies between the sites, with 6 O at 1.90 to 2.03 Å. A 4-fold site of Ga is empty, 1.83 Å from the Ga. A 3-fold site of O is empty, 3.65 Å from the Ga. A 4-fold site of Ga is empty, 1.79 Å from the Ga.", "relaxation_energy_eV": {"HSE06": 1.4, "DD-r²SCAN": 1.58, "HISS": 1.66, "r²SCAN": 0.73}, "phonon_energy_meV": {"HSE06": 30, "DD-r²SCAN": 32, "HISS": 32, "r²SCAN": 33}, "Huang_Rhys_factor": {"HSE06": 40.0, "DD-r²SCAN": 44.0, "HISS": 46.0, "r²SCAN": 17.0}}], "electron_capture": {"reaction": "v_Ga–v_O(+2) + e⁻ → v_Ga–v_O(+1)", "centre": "attractive", "energy_released_eV": {"HSE06": 4.01, "DD-r²SCAN": 4.54, "HISS": 4.52, "r²SCAN": 3.38}, "barrier_rests_on_an_extended_curve_in": "HSE06, DD-r²SCAN, HISS and r²SCAN", "barrier_on_the_curves_eV": {"r²SCAN": "1.0 to over 2.5, by whether the extension is straight or follows the carrier's eigenvalue, whose 1.0 is usually the nearer"}, "Marcus's_barrier_eV": {"HSE06": 1.46, "DD-r²SCAN": 1.79, "HISS": 1.38, "r²SCAN": "over 2.5"}, "emitted_light_eV": {"HSE06": 2.61, "DD-r²SCAN": 2.96, "HISS": 2.87, "r²SCAN": 2.65}, "its_width_at_0_K_eV": {"HSE06": 0.56, "DD-r²SCAN": 0.59, "HISS": 0.59, "r²SCAN": 0.41}, "doubts_on_the_cross_section": "An attractive centre often captures much faster through its hydrogen-like states.", "direct_multiphonon_cross_section_at_300_K_cm²": {"HSE06": "under 1e-24", "DD-r²SCAN": "under 1e-24", "HISS": "under 1e-24"}, "in_HSE06": {"coupling_eV_per_u½Å": 0.025, "coupling_taken_at": "v_Ga–v_O(+2)", "Sommerfeld_factor_at_300_K": 15.0}}, "hole_capture": {"reaction": "v_Ga–v_O(+1) + h⁺ → v_Ga–v_O(+2)", "centre": "repulsive", "energy_released_eV": {"HSE06": 0.2, "DD-r²SCAN": 1.0, "HISS": 0.87, "r²SCAN": -0.35}, "barrier_rests_on_an_extended_curve_in": "HSE06, DD-r²SCAN, HISS and r²SCAN", "barrier_on_the_curves_eV": {"DD-r²SCAN": 0.03, "HISS": 0.08}, "Marcus's_barrier_eV": {"HSE06": 0.23, "DD-r²SCAN": 0.03, "HISS": 0.08, "r²SCAN": 0.38}, "absorbed_light_that_frees_the_carrier_eV": {"HSE06": 1.6, "DD-r²SCAN": 2.58, "HISS": 2.52, "r²SCAN": 0.37}, "doubts_on_the_cross_section": "A point charge overstates the repulsion of so heavy or weakly screened a carrier.", "direct_multiphonon_cross_section_at_300_K_cm²": {"HSE06": 7.1e-23, "DD-r²SCAN": 1.1e-19, "HISS": 1.9e-20}, "its_range_among_the_hybrids_in_decades": 3.2, "in_HSE06": {"coupling_eV_per_u½Å": 0.022, "coupling_taken_at": "v_Ga–v_O(+2)", "Sommerfeld_factor_at_300_K": 1.4e-05, "coefficient_at_300_K_cm³_per_s": 4.3e-16, "cross_section_cm²": {"150 K": "under 1e-24", "450 K": 2.8e-21}, "its_activation_energy_near_300_K_eV": 0.26}}, "agreement_between_methods": {"the_level_lies": {"in the gap's lower half": "HSE06, DD-r²SCAN and HISS", "outside the gap": "r²SCAN"}, "the_lower_barrier_on_the_curves_is": {"the hole's": "HSE06, DD-r²SCAN and HISS"}, "the_electron's_capture_is": {"inverted": "HSE06, DD-r²SCAN, HISS and r²SCAN"}, "the_hole's_capture_is": {"not inverted": "HSE06, DD-r²SCAN, HISS and r²SCAN"}, "range_of_λ_among_the_hybrids_as_percent_of_its_mean": 21}, "atoms_in_HSE06": {"orbital_that_takes_the_carrier": "By Löwdin's projections at x = 0.5 and one k-point, which can make like atoms differ, it has 56% on O7 (mostly p) and 18% on O9 (mostly p), and 4% on the half of the atoms that is furthest from the defect.", "bonds_and_near_distances_that_change_most_Å_from_+2_to_+1": ["Ga2–Ga1 4.944 → 5.111", "Ga1–Ga3 5.059 → 5.221", "Ga1–O7 2.169 → 2.013", "Ga6–O7 2.152 → 2.010", "Ga4–O10 2.039 → 2.160", "Ga4–O7 2.130 → 2.012", "Ga1–O6 1.914 → 2.025", "Ga5–O7 2.093 → 1.983", "O4–O1 2.895 → 2.964"], "shortest_distances_between_a_vacancy's_neighbours_Å": ["O–O 2.85 → 2.89 (2.96 in the perfect crystal)", "O–O 2.91 → 2.89 (2.96 in the perfect crystal)", "O–O 2.89 → 2.96 (3.04 in the perfect crystal)", "O–O 2.97 → 2.94 (3.04 in the perfect crystal)", "O–O 2.94 → 3.00 (2.96 in the perfect crystal)", "O–O 3.00 → 2.99 (2.95 in the perfect crystal)"], "columns": "atom | place at x = 0, in Å from the defect's middle | move to x = 1, in Å | moments at x = 0 and 1, in μB | Bader charges likewise", "nearest_atoms": ["Ga1 | -0.19 -0.12 -0.76 | -0.14 0.00 -0.15 | 0.00 0.00 | 2.06 2.06", "O2 | -0.68 -1.43 0.48 | 0.01 0.04 -0.03 | 0.00 0.00 | -1.33 -1.34", "O3 | -1.49 0.05 -4.33 | -0.01 0.01 -0.02 | 0.88 0.88 | -0.72 -0.72", "O4 | -0.06 1.51 -2.01 | 0.02 0.03 0.01 | 0.59 0.47 | -0.94 -1.04", "O5 | -0.62 1.53 0.22 | 0.02 0.00 0.01 | 0.35 0.47 | -1.13 -1.04", "O6 | 1.71 0.04 -0.67 | -0.04 -0.02 -0.02 | -0.01 0.00 | -1.35 -1.36", "O7 | -2.33 0.03 -1.12 | -0.01 0.00 0.03 | -0.74 0.00 | -0.86 -1.35", "Ga2 | 0.41 -1.67 3.90 | 0.00 0.00 0.00 | 0.00 0.00 | 2.01 2.01", "Ga3 | 0.41 1.73 3.91 | 0.01 0.00 0.01 | 0.00 0.00 | 2.01 2.01", "O8 | 0.28 0.05 4.98 | 0.01 -0.01 0.01 | 0.00 0.00 | -1.34 -1.34", "Ga4 | -2.58 -1.60 0.22 | -0.01 0.14 0.01 | -0.01 0.00 | 2.03 2.03", "Ga5 | -2.60 1.66 0.17 | -0.01 -0.12 0.00 | 0.00 0.01 | 2.04 2.04", "O9 | -2.90 0.05 1.25 | -0.06 0.01 0.15 | -0.14 0.01 | -1.25 -1.33", "Ga6 | -4.32 0.04 -1.93 | 0.17 0.00 -0.01 | -0.01 0.00 | 2.06 2.06", "O10 | -2.37 -2.99 -1.25 | 0.00 -0.02 -0.01 | 0.00 0.00 | -1.34 -1.34"]}, "curves_in_HSE06": {"columns": "x | Q in u½Å | the cell's energy in eV above its own minimum, of v_Ga–v_O(+2) | of v_Ga–v_O(+1). Brackets mark a point that the curve leaves out, as one charge's electrons are changing their state there or before it, and a dash one that wasn't obtained.", "points": ["-1.61 | -5.24 | 2.601 | (4.821)", "-1.19 | -3.86 | 1.402 | (3.472)", "-0.79 | -2.56 | 0.606 | (2.517)", "-0.40 | -1.30 | 0.155 | (1.902)", "0.00 | 0.00 | 0.000 | 1.105", "0.25 | 0.81 | 0.055 | 0.630", "0.50 | 1.63 | 0.208 | 0.284", "0.75 | 2.44 | (0.403) | 0.072", "1.00 | 3.25 | (0.504) | 0.000", "1.35 | 4.39 | (0.653) | 0.146", "1.71 | 5.56 | – | 0.608", "2.06 | 6.72 | – | 1.409", "2.43 | 7.91 | – | 2.610"]}, "host_crystal": {"primitive_cell_Å": ["0.0000 3.0398 0.0000", "-1.3888 0.0000 5.6410", "6.1283 -1.5199 0.0022"], "supercell_matrix": [[-2, -2, -1], [-4, 1, 0], [1, -1, -2]], "nearest_image_Å": 12.6, "means_over_directions_in_r²SCAN": {"optical_permittivity": 3.78, "static_permittivity": 11.0, "mean_longitudinal_optical_phonon_meV": 80}, "masses_of_one_band_and_valley_in_HSE06": {"electron": {"density_of_states": 0.27, "harmonic_mean": 0.27}, "hole": {"density_of_states": 3.7, "harmonic_mean": 3.6}}}, "notes_on_the_results": {"notes_with_values_in_HSE06_unless_they_name_another_method": ["This v_Ga–v_O(+2) lies 1.22 eV above the lowest that was found at that charge, and so is metastable. The level between the two charges' lowest states is at 1.42 eV from the valence band's edge.", "v_Ga–v_O(+2) has opposed moments, and may be a broken-symmetry stand-in for its true spin state.", "v_Ga–v_O(+1) is never the lowest charge (a negative U), by at least 0.24 eV: +2 and 0 are equal at 1.18 eV from the valence band's edge.", "In HSE06, DD-r²SCAN, HISS and r²SCAN v_Ga–v_O(+1) changes its electronic state on the way to the conduction band, probably as its remaining hole hops to the carrier's atom. Its curve is extended from before that change.", "In DD-r²SCAN the carrier changes its orbital on the defect between the minima. The curves keep to one orbital, so barriers beyond that change are less sure.", "In r²SCAN an atom ended over 0.25 Å from its start, so the values are for another structure than HSE06's.", "In r²SCAN the level lies outside the gap, so one of the two charges would give up its carrier to a band."]}, "run_times": ["HSE06 relaxation and search for lower electronic states in our DFT code, 4 runs (168 atoms): 30 to 63 s each on one H100.", "HSE06 in our DFT code: both charges' relaxations, the points of both curves, and the searches for lower electronic states (168 atoms): 303 s on one H100.", "HSE06 relaxation of the perfect supercell, and band edges in the primitive cell, in our DFT code (170 atoms): 19 s on one H200.", "HSE06 electron–phonon couplings with the band edges in our DFT code (168 atoms): 149 s on one H100.", "DD-r²SCAN in our DFT code: both charges' relaxations, the points of both curves, and the searches for lower electronic states (168 atoms): 420 s on one H100.", "DD-r²SCAN relaxation of the perfect supercell, and band edges in the primitive cell, in our DFT code (170 atoms): 17 s on one H200.", "HISS in our DFT code: both charges' relaxations, the points of both curves, and the searches for lower electronic states (168 atoms): 420 s on one H100.", "HISS relaxation of the perfect supercell, and band edges in the primitive cell, in our DFT code (170 atoms): 51 s on one H200.", "r²SCAN in our DFT code: both charges' relaxations, the points of both curves, and the searches for lower electronic states (168 atoms): 1,866 s on 32 vCPUs (AMD EPYC 9755).", "r²SCAN relaxation of the perfect supercell, and band edges in the primitive cell, in our DFT code (170 atoms): 20 s on 32 vCPUs (AMD EPYC)."]}